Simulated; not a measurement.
{"formula": "HfTi2AuN", "space_group": "P4/mmm", "property": "Bader charges", "method": {"name": "r²SCAN, with Bader's analysis of the density", "program": "our DFT code", "known_error": "In our tests on over 100 crystals, our DFT code's and VASP's mean charges of an element differed by 0.01 e in the median, and by about 0.3 e at most, in perchlorates, where our DFT code's match a calculation with all the electrons."}, "notes": ["A Bader charge is not an oxidation state: in a salt it's usually smaller, and in an alloy it also counts how the atoms share the space.", "Our own script averages the atoms' charges, and gives any maximum of the density on a bond between two like atoms of a non-metal or metalloid to those atoms.", "Electrons between the atoms, as in an electride, count as an atom's unless the density has a maximum there.", "The values leave out spin–orbit coupling.", "The remaining notes are on the crystal's structure and ground state.", "r²SCAN can give a metal moments that are too large, or that the real one lacks, and can choose the wrong order."], "values": {"mean_charges_e": {"Hf": 1.72, "Ti": 1.37, "Au": -2.41, "N": -2.05}, "mean_basin_volumes_Å3": {"Hf": 13.2, "Ti": 10.7, "Au": 28.9, "N": 11.5}}, "structure": {"cell": {"a": 4.118, "c": 4.417}, "sites": [["Hf", "1a", 0, 0, 0], ["Ti", "2e", 0, 0.5, 0.5], ["Au", "1c", 0.5, 0.5, 0], ["N", "1b", 0, 0, 0.5]], "relaxed_in": "r²SCAN", "starting_structure": "a calculated one from the Alexandria database"}, "ground_state": {"method": "r²SCAN", "program": "our DFT code", "energy_above_hull_meV_per_atom": 16, "magnetic_order": "antiferromagnetic"}, "run_times": {"this_property": ["Our DFT code, r²SCAN single point with Bader charges (10 atoms, 576 k-points, spin-polarised): 56 s on 4 vCPUs (AMD EPYC)."]}}